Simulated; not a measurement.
{"formula": "RbBaVS4", "space_group": "P2_1/m", "property": "spin–orbit splittings at the band edges", "method": {"name": "r²SCAN with spin–orbit coupling", "program": "dft", "known_error": "In our tests on 11 semiconductors with no atom heavier than tellurium, r²SCAN's split-off energies were typically 5% under the measured ones (in Carrier and Wei, arXiv:cond-mat/0403409), while its gaps are usually too narrow, and its spin splittings have had only one test against measurement (Sakano et al., arXiv:1205.3005)."}, "notes": ["The bands, and so the gap, were made self-consistent with spin–orbit coupling, with no atom moved.", "The crystal has an inversion, which with time reversal keeps every level twofold, so no band's spins are split.", "Coordinates of k are in the reciprocal axes of the conventional cell.", "The remaining notes are on the crystal's structure and ground state.", "The gap in r²SCAN+rVV10 is typically 20 to 30% too narrow, by our tests."], "structure": {"cell": {"a": 6.642, "b": 6.748, "c": 9.319, "beta": 109.3}, "sites": [["Rb", "2e", 0.1688, 0.25, 0.4112], ["Ba", "2e", 0.2805, 0.25, 0.9693], ["V", "2e", 0.6753, 0.25, 0.7859], ["S", "2e", 0.8378, 0.25, 0.0308], ["S", "2e", 0.8963, 0.25, 0.6641], ["S", "4f", 0.528, 0.0026, 0.2685]], "relaxed_in": "r²SCAN+rVV10", "starting_structure": "a calculated one from the Alexandria database"}, "values": {"r²SCAN_gap_without_the_coupling_eV": 1.78, "r²SCAN_gap_with_the_coupling_eV": 1.78, "valence_top_at": "zone-boundary point k = (0.5, 0, −0.5)", "conduction_bottom_at": "near k = (0.08, 0, −0.08)", "valence_spin_splitting_meV": 0, "valence_spin_splitting_coefficient_α_eV_Å": 0, "conduction_spin_splitting_meV": 0, "conduction_spin_splitting_coefficient_α_eV_Å": 0}, "ground_state": {"method": "r²SCAN+rVV10", "program": "dft", "energy_above_hull_meV_per_atom": 0, "magnetic_order": "none"}, "notes_on_the_results": {"notes": ["Without the coupling, neither edge is a threefold level that lies clear of the other bands, so no split-off energy is given."]}, "run_times": {"this_property": ["r²SCAN single point, 2 runs (14 atoms): 13 s (24 k-points) and 30 s (96 k-points) on 4 vCPUs (Intel Xeon).", "r²SCAN single point with band energies, 3 runs (14 atoms, 24 k-points): from 8 s (bands at 46 k-points) to 17 s (bands at 84 k-points) on 16 vCPUs (Intel Xeon), summing to 40 s.", "r²SCAN+SOC single point with band energies (14 atoms, 24 k-points, with a search for the band edges over many further k-points): 11 s on 16 vCPUs (Intel Xeon).", "Together these used 16 vCPU-minutes."]}}